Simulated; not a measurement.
{"formula": "K3HgMn2Cl9", "space_group": "P-3m1", "property": "altermagnetism and spin splitting", "method": {"name": "r²SCAN+U+rVV10 (U = 1.7 eV on Mn)", "program": "dft", "known_error": "Its classing of a given order agreed with a second analysis for all 137 antiferromagnets in our tests, so it is as sure as the calculated order and structure."}, "notes": ["In the calculated order, spins are opposed in all of the Mn–Mn pairs at 4.99 Å and in none at 7.17 Å. The real crystal's pattern can be another.", "The values leave out spin–orbit coupling.", "The remaining notes are on the crystal's structure and ground state.", "In our tests on five chlorides and bromides, the gap in r²SCAN with a U was up to 1.5 eV too narrow.", "r²SCAN+U+rVV10 can choose the wrong magnetic order, or give one to a crystal that really has none."], "structure": {"cell": {"a": 7.169, "c": 8.8}, "sites": [["K", "1a", 0, 0, 0], ["K", "2d", "1/3", "2/3", 0.3363], ["Hg", "1b", 0, 0, 0.5], ["Mn", "2d", "1/3", "2/3", 0.8412], ["Cl", "3e", 0.5, 0, 0], ["Cl", "6i", 0.1711, 0.8289, 0.6744]], "relaxed_in": "r²SCAN+U+rVV10 (U = 1.7 eV on Mn)", "starting_structure": "a calculated one from the Alexandria database"}, "values": {"is_altermagnet": false, "largest_spin_moment_within_a_sphere_μB": 4.42}, "ground_state": {"method": "r²SCAN+U+rVV10", "program": "dft", "energy_above_hull_meV_per_atom": 50, "magnetic_order": "antiferromagnetic"}, "notes_on_the_results": {"notes": ["It isn't an altermagnet, since an inversion takes one spin's atoms to the other's, which makes the two spins' bands the same at every k-point. None of the orders that were searched is one."]}}